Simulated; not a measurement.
{"formula": "YCo2Ga2", "space_group": "P4/nmm", "property": "relaxed structure and formation energy", "method": {"name": "r²SCAN", "program": "dft", "known_error": "On magnetic metals in our tests, it missed measured formation enthalpies by 0.08 eV per atom and volumes by 2% on average. Its competing phases and elements may have used any of our builds. Put on one zero, their energies agreed within 0.13 meV per atom in nine of ten, but about one magnetic run in fifty ended in another state."}, "notes": ["A learned potential took the relaxation's first steps, and DFT finished it. No distortion of lower symmetry was looked for, except any that an order of spins or orbitals brings, so the crystal may be unstable against one.", "The hull is built from a list of measured and predicted phases of these elements, in the same method. Most of those were relaxed by a learned potential and then loosely by DFT, which in a few left the potential's cell as it was.", "In our tests the cohesive energies of 22 transition metals missed by 0.4 eV per atom on average, and a compound carries its elements' errors in proportion.", "The states at the Fermi level are averaged over about 0.1 eV.", "A label such as Co1 counts that element's sites, in the structure's order.", "The formation energy is relative to hcp Y (ferromagnetic in r²SCAN, unlike the real metal; the moments lower that metal by about 40 meV per Y atom), ferromagnetic fcc Co (lower in r²SCAN than its usual form) and α-Ga.", "r²SCAN puts the magnetic metals Cr, Fe and Co too low in energy beside many of their compounds, so one that has been made can seem unstable, most of all where that element is among its competing phases. In our tests, the formation energies of CoSb, Co₂P, Zr₂Co, HfCo₂, FeGe, FeSi and Cr₃Si lay about 0.1 to 0.2 eV per atom above measured ones, but those of Pt's alloys with Cr or Fe (CrPt₃, FePt, FePt₃ and Fe₃Pt) lay about as far below.", "r²SCAN can give a metal moments that are too large, or that the real one lacks, and can choose the wrong order."], "structure": {"origin_choice": 2, "cell": {"a": 4.115, "c": 9.441}, "sites": [["Y", "2c", 0.25, 0.25, 0.2389], ["Co", "2a", 0.75, 0.25, 0], ["Co", "2c", 0.25, 0.25, 0.6267], ["Ga", "2b", 0.75, 0.25, 0.5], ["Ga", "2c", 0.25, 0.25, 0.8746]], "relaxed_in": "r²SCAN", "before_relaxation": {"source": "a calculated one from the Alexandria database", "space_group": "P4/nmm", "origin_choice": 2, "cell": {"a": 4.085, "c": 9.712}, "sites": [["Y", "2c", 0.25, 0.25, 0.2391], ["Co", "2a", 0.75, 0.25, 0], ["Co", "2c", 0.25, 0.25, 0.6319], ["Ga", "2b", 0.75, 0.25, 0.5], ["Ga", "2c", 0.25, 0.25, 0.8758]]}}, "values": {"formation_energy_eV_per_atom": -0.318, "energy_above_hull_meV_per_atom": 146, "cohesive_energy_eV_per_atom": 4.17, "band_gap_eV": 0.0, "states_at_fermi_level_per_eV_per_atom": 0.69, "unenhanced_sommerfeld_coefficient_mJ_per_K2_per_mol_of_atoms": 1.63, "density_g_per_cm3": 7.19, "volume_Å3_per_atom": 15.99, "magnetic_order": "antiferromagnetic", "kind_of_order_is_decided_in_this_method": true, "net_moment_μB_per_formula_unit": 0.0, "dimensions_of_bonding": 3, "is_polar": false, "nearest_neighbours_Å": {"Co–Ga": 2.34, "Y–Co": 3.05}, "neighbours": {"Y": "8 Co (4 at 3.05 and 4 at 3.17 Å) and 8 Ga (4 at 3.10 and 4 at 3.21 Å)", "Co1": "4 Ga at 2.37 Å, 4 Co at 2.91 Å and 4 Y at 3.05 Å [distorted cuboctahedron]", "Co2": "5 Ga (1 at 2.34 and 4 at 2.38 Å) and 4 Y at 3.17 Å", "Ga1": "4 Co at 2.38 Å, 4 Ga at 2.91 Å and 4 Y at 3.21 Å", "Ga2": "5 Co (1 at 2.34 and 4 at 2.37 Å) and 4 Y at 3.10 Å"}, "lowest_mixture_of_other_formulas": [{"formula": "YGa2", "space_group": "P6/mmm", "share_of_atoms": 0.6, "formation_energy_eV_per_atom": -0.773, "structure_is_from": "the Materials Project"}, {"formula": "Co", "share_of_atoms": 0.4}], "energy_above_that_mixture_meV_per_atom": 146}, "notes_on_the_results": {"notes": ["Another structure of this formula, one from OQMD in space group I4/mmm, lies 52 meV per atom below the crystal. That structure has a formation energy of −0.369 eV per atom and 16.3 Å³ per atom, and is listed with 5 atoms in its primitive cell. On its own mesh of k-points, that structure's gap is zero in r²SCAN."]}, "run_times": {"relaxation_and_ground_state": ["The learned potential PET-OMat, first guess at the structure, which DFT may not use (10 atoms): 9 s on 4 vCPUs (Intel Xeon).", "r²SCAN single point, 8 runs (10 atoms): from 13 s (294 k-points, light settings) to 45 s (294 k-points, spin-polarised, light settings) on 4 vCPUs (Intel Xeon), summing to 3.9 min.", "r²SCAN single point, 8 runs (spin-polarised): from 12 s (20 atoms, 147 k-points, light settings) to 66 s (20 atoms, 150 k-points, light settings) on 16 vCPUs, summing to 3.5 min.", "r²SCAN relaxation, 3 runs (10 atoms, 256 k-points): from 4 s (5 steps) to 16 s (spin-polarised, 6 steps) on 16 vCPUs (AMD EPYC), summing to 26 s.", "r²SCAN single point with band energies (10 atoms, 576 k-points, bands at 144 k-points, spin-polarised): 25 s on 16 vCPUs (AMD EPYC).", "Together these used 86 vCPU-minutes."]}}